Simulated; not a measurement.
{"formula": "BaNiAtO6", "space_group": "C2", "property": "phonon spectrum", "method": {"name": "harmonic phonons by finite displacements in r²SCAN+U", "program": "The DFT code for the forces and phonopy 4.13 for the dynamical matrices, with our own scripts for the force constants, their interpolation and the sums", "known_error": "In our tests of r²SCAN on magnetic insulators, mostly with a U, the highest optical frequency at Γ, without any longitudinal shift, was typically 1% from the measured one and at worst 35% (17 crystals), and the entropy, which lacks the spins' part, up to 22% too low (4). Those tests had phonopy's usual interpolation, and not this one, which hasn't been tested against measurement. It's least sure for the softest sound waves, which it can make too stiff or too soft, and so for the displacements, above all in layers, chains or molecules."}, "notes": ["The force constants are from frozen waves at 6 distinct wavevectors, on a superlattice that is at least 10 Å across.", "The LO–TO splitting is from Born charges and ε∞ found by perturbation theory with PBEsol+U, on the crystal as relaxed in PBEsol+U, with a U of 6.2 eV on Ni, so the longitudinal modes and the highest frequency are less sure than the rest.", "The optical frequencies at Γ are without the shift of the longitudinal modes.", "The sums over the modes are given whether or not the crystal survives to each temperature, and leave out anharmonicity, thermal expansion and the spins' part.", "An instability between the calculated wavevectors could be missed, as could a weak one to a uniform strain.", "The Debye temperature is that of a Debye spectrum with the same mean frequency, and can lie far from the usual one, which rests on the sound waves.", "Wavevectors q are in the reciprocal axes of the conventional cell. After ≡ comes the shortest equivalent one.", "The vibrations are calculated without spin–orbit coupling, which can shift them with such heavy atoms.", "The remaining notes are on the crystal's structure and ground state.", "Nearly all the compounds of At from which the hull is built are copies of like elements' compounds, so a missing competing phase is likelier than usual.", "Spin–orbit coupling, left out unless a result names it, is strong in At. In our r²SCAN tests it raised four astatides' formation energies by 0.2 eV per At atom, lowered KAtF₄'s by as much, and narrowed the astatides' gaps by up to 0.9 eV.", "In our tests on oxides, the gap in r²SCAN with a U missed measured ones by 0.5 eV on average, and was about as often too wide as too narrow.", "r²SCAN+U can choose the wrong magnetic order, or give one to a crystal that really has none."], "caution": "The crystal's structure or ground state is in some doubt; see the notes after the results.", "structure": {"cell": {"a": 5.336, "b": 8.905, "c": 5.854, "beta": 91.77}, "sites": [["Ba", "2a", 0, 0, 0], ["Ni", "2b", 0, 0.6757, 0.5], ["At", "2b", 0, 0.3395, 0.5], ["O", "4c", 0.1208, 0.5192, 0.6863], ["O", "4c", 0.1856, 0.8198, 0.6807], ["O", "4c", 0.1871, 0.2045, 0.7093]], "relaxed_in": "r²SCAN+U (U = 2.4 eV on Ni)", "starting_structure": "a guess, made by putting other elements into another crystal's structure, with its cell estimated from like compounds, by learned potentials and a fit to DFT's volumes"}, "values": {"has_imaginary_modes": false, "highest_frequency_cm-1": 660, "optical_frequencies_at_gamma_cm-1": [86, 91, 112, 165, 190, 196, 224, 239, 264, 272, 279, 307, 351, 390, 413, 491, 519, 535, 558, 577, 592, 634, 641, 654], "highest_longitudinal_frequency_at_gamma_cm-1": 660, "frequencies_at_zone_boundary_cm-1": {"q = (1, 0, 1/2) ≡ (0, 1, 1/2)": [34, 65, 81, 100, 112, 130, 152, 176, 193, 225, 232, 262, 265, 300, 310, 350, 393, 429, 513, 526, 543, 574, 586, 588, 624, 648, 655], "q = (1/2, 1/2, 1/2)": [43, 64, 78, 93, 105, 129, 157, 187, 209, 225, 231, 240, 271, 319, 340, 358, 399, 431, 503, 519, 539, 570, 572, 610, 632, 649, 656], "q = (1/2, 1/2, 0)": [48, 61, 87, 93, 108, 129, 151, 188, 204, 226, 239, 241, 272, 315, 334, 367, 391, 436, 506, 518, 540, 564, 590, 602, 628, 645, 659], "q = (0, 0, 1/2)": [49, 52, 73, 78, 85, 148, 162, 188, 190, 228, 244, 262, 271, 283, 306, 360, 390, 415, 492, 519, 534, 564, 584, 624, 629, 654, 659], "q = (1, 0, 0) ≡ (0, 1, 0)": [51, 58, 79, 86, 111, 131, 157, 183, 196, 220, 236, 255, 270, 298, 308, 348, 399, 418, 513, 534, 546, 559, 584, 598, 635, 643, 655]}, "dispersion_cm-1": {"(ζ, 0, 0)": {"ζ = 0": [0, 0, 0, 86, 97, 112, 166, 195, 196, 238, 264, 272, 277, 290, 307, 390, 404, 426, 491, 523, 535, 577, 578, 592, 634, 649, 654], "ζ = 1/2*": [57, 70, 87, 95, 110, 121, 147, 179, 199, 226, 236, 248, 292, 310, 330, 364, 401, 438, 490, 524, 540, 568, 587, 602, 628, 651, 653], "ζ = 1": [51, 58, 79, 86, 111, 131, 157, 183, 196, 220, 236, 255, 270, 298, 308, 348, 399, 418, 513, 534, 546, 559, 584, 598, 635, 643, 655]}, "(0, ζ, 0)": {"ζ = 0": [0, 0, 0, 91, 98, 112, 165, 190, 201, 224, 239, 271, 274, 279, 319, 351, 390, 413, 519, 532, 547, 558, 579, 592, 635, 641, 659], "ζ = 1/2*": [31, 53, 82, 83, 109, 111, 152, 180, 199, 224, 251, 259, 284, 288, 297, 351, 395, 416, 516, 533, 547, 559, 588, 589, 635, 642, 657], "ζ = 1": [51, 58, 79, 86, 111, 131, 157, 183, 196, 220, 236, 255, 270, 298, 308, 348, 399, 418, 513, 534, 546, 559, 584, 598, 635, 643, 655]}, "(0, 0, ζ)": {"ζ = 0": [0, 0, 0, 86, 91, 146, 165, 191, 196, 226, 250, 264, 272, 282, 307, 355, 390, 414, 491, 519, 535, 559, 577, 623, 634, 654, 656], "ζ = 1/4*": [31, 33, 58, 81, 86, 147, 164, 190, 193, 227, 247, 264, 271, 282, 306, 358, 390, 415, 491, 519, 534, 561, 580, 624, 632, 654, 657], "ζ = 1/2": [49, 52, 73, 78, 85, 148, 162, 188, 190, 228, 244, 262, 271, 283, 306, 360, 390, 415, 492, 519, 534, 564, 584, 624, 629, 654, 659]}}, "density_of_states": {"bin_width_cm-1": 40, "percent_of_modes": [1, 9, 9, 7, 5, 9, 7, 8, 3, 6, 4, 0, 5, 7, 8, 6, 7]}, "mean_frequency_cm-1": 337, "mean_frequency_by_element_cm-1": {"Ba": 92, "Ni": 288, "At": 179, "O": 412}, "debye_temperature_of_the_mean_frequency_K": 647, "widest_gap_cm-1": 45, "branch_groups": [{"branches": 15, "range_cm-1": [0, 340], "kinetic_energy_percent": {"O": 48, "Ba": 20, "At": 18, "Ni": 15}}, {"branches": 3, "range_cm-1": [348, 441], "kinetic_energy_percent": {"O": 89}}, {"branches": 3, "range_cm-1": [486, 547], "kinetic_energy_percent": {"O": 89}}, {"branches": 6, "range_cm-1": [558, 660], "kinetic_energy_percent": {"O": 92}}], "zero_point_energy_meV_per_atom": 62.7, "vibrational_free_energy_meV_per_atom": {"50 K": 62, "100 K": 60, "200 K": 49, "298 K": 30, "600 K": -65, "1000 K": -246}, "vibrational_entropy_J_per_K_mol_atoms": {"50 K": 2.3, "100 K": 6.6, "200 K": 15.0, "298 K": 22.0, "600 K": 37.2, "1000 K": 49.4}, "isochoric_heat_capacity_J_per_K_mol_atoms": {"50 K": 4.1, "100 K": 8.8, "200 K": 15.6, "298 K": 19.4, "600 K": 23.2, "1000 K": 24.3}, "isochoric_specific_heat_at_298_K_J_per_g_K": 0.348, "mean_on_site_force_constant_N_per_m": {"Ba": 83, "Ni": 365, "At": 683, "O": 190}, "rms_displacement_along_one_axis_at_298_K_Å": {"Ba": 0.097, "Ni": 0.077, "At": 0.071, "O": 0.101}, "rms_displacement_along_one_axis_at_0_K_Å": {"Ba": 0.039, "Ni": 0.038, "At": 0.028, "O": 0.06}, "rms_displacement_by_axis_at_298_K_Å": {"Ba": {"a": 0.102, "b": 0.108, "c": 0.079}, "Ni": {"a": 0.074, "b": 0.068, "c": 0.089}, "At": {"a": 0.066, "b": 0.066, "c": 0.079}, "O": {"a": 0.098, "b": 0.099, "c": 0.106}}}, "ground_state": {"method": "r²SCAN+U", "program": "dft", "energy_above_hull_meV_per_atom": 62, "magnetic_order": "ferromagnetic", "kind_of_order_is_decided_in_this_method": false}, "notes_on_the_results": {"notes": ["For the interpolation, each force constant, apart from the dipoles' part, which is summed by Ewald's method, is shared among its pair's periodic images, with weights that fall as the seventh power of their distance, and the shares are then adjusted to meet Born and Huang's conditions of rotational invariance and zero stress. That leaves the modes at the superlattice's own wavevectors as they were calculated.", "The zone's boundary is listed only where a wave doubles the cell. The softest mode there has 43% of its kinetic energy on Ba, 31% on At and 20% on O.", "The forces are those of its calculated ferromagnetic order at 0 K.", "The dispersion's lines are in the reciprocal axes of the conventional cell, and run from Γ up to the wave that doubles the primitive cell. A point with * is interpolated, which is least sure for the lowest branches, and can make a real mode imaginary, or an imaginary one real. At ζ = 0 the longitudinal modes have their shift for that direction.", "The remaining notes are on the crystal's structure and ground state.", "The crystal's relaxation began in space group P312 with 9 atoms in the primitive cell, and didn't keep that symmetry.", "The magnetic order is undecided, since the lowest states are too close to rank with confidence.", "The gap depends on the order: in r²SCAN+U and on the same k-points, another state, with opposed spins and no net moment, has a gap that is 0.08 eV wider."]}, "run_times": {"this_property": ["r²SCAN+U single point, 128 runs (spin-polarised): from 31 s (9 atoms, 384 k-points) to 10 min (18 atoms, 192 k-points) on 16 vCPUs, summing to 5.5 h.", "PBEsol+U single point, 5 runs (9 atoms, spin-polarised): from 15 s (45 k-points, light settings) to 2.2 min (384 k-points) on 4 vCPUs (Intel Xeon), summing to 3.6 min.", "PBEsol+U search for the lowest filling of the orbitals, 2 runs (9 atoms, 3×3×3 k-mesh, spin-polarised, light settings): 8 to 11 s each on 4 vCPUs (Intel Xeon).", "PBEsol+U relaxation, 3 runs (9 atoms, spin-polarised): from 19 s (300 k-points, 2 steps) to 68 s (144 k-points, 9 steps) on 16 vCPUs (AMD EPYC), summing to 2.1 min.", "PBEsol+U single point with band energies (9 atoms, 300 k-points, bands at 277 k-points, spin-polarised): 79 s on 16 vCPUs (Intel Xeon).", "PBEsol+U single point with band energies (9 atoms, 300 k-points, bands at 26 k-points, spin-polarised): 89 s on 4 vCPUs (Intel Xeon).", "PBEsol+U DFPT permittivity and Born charges with their ground state (9 atoms, 300 k-points, 600-point k-mesh for the field's response in a reduced basis, 1,200-point k-mesh for the sum of the electric susceptibility, spin-polarised): 4.9 min on 16 vCPUs (AMD EPYC).", "phonopy, phonon spectrum and thermal properties from given force constants (9 atoms): 3 s on 4 vCPUs (AMD EPYC).", "phonopy, phonon spectrum and thermal properties from given force constants (9 atoms): 19 s on 1 vCPU (Intel Xeon).", "phonopy, phonon density of states from given force constants (9 atoms): 7 s on 1 vCPU (Intel Xeon).", "phonopy, phonon dispersion from given force constants (9 atoms): 1 s on 1 vCPU (Intel Xeon).", "Together these used 90 vCPU-hours."]}}